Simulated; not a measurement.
{"formula": "Ca2MgIr3", "space_group": "P6_3/mmc", "property": "Mössbauer parameters", "of": {"nucleus": "193Ir"}, "method": {"name": "r²SCAN", "program": "dft", "known_error": "These runs use the DFT code's usual PAW data, as the ground state did."}, "notes": ["The hyperfine field rests on the calculated magnetic order, leaves out its orbital and dipolar parts, which can be as large, and isn't given as a value. It has hardly been tested at this nucleus, and may be several times off.", "Spin–orbit coupling is left out, which can move the gradients at and beside Ir. In our tests it moved some heavy elements' by next to nothing, and Bi's in Bi₂Se₃ by over half.", "The gradients are those of the magnetic state, whose order, uneven filling of the orbitals or slight distortion can give a site a gradient or an asymmetry that the structure's symmetry forbids."], "caution": "The crystal's structure or ground state is in some doubt; see the notes after the results.", "values": {"sites": {"Ir": {"isomer_shift_mm_per_s": 1.18, "quadrupole_splitting_mm_per_s": -3.98, "Vzz_1e21_V_per_m2": -24.6, "asymmetry": 0.54, "Vzz_axis": "at right angles to c", "contact_hyperfine_field_T": null}}}, "structure": {"cell": {"a": 5.468, "c": 8.57}, "sites": [["Ca", "4f", "1/3", "2/3", 0.0717], ["Mg", "2a", 0, 0, 0], ["Ir", "6h", 0.8277, 0.6554, 0.25]], "relaxed_in": "r²SCAN", "starting_structure": "a calculated one from the Open Quantum Materials Database"}, "ground_state": {"method": "r²SCAN", "program": "dft", "energy_above_hull_meV_per_atom": 29, "magnetic_order": "ferromagnetic", "kind_of_order_is_decided_in_this_method": false}, "notes_on_the_results": {"notes": ["The parameters are for atoms at rest. Velocities are for the γ ray of 73 keV. The splitting has the sign of eQVzz, for the ground level's tabulated quadrupole moment Q of +751 mb (Stone, IAEA, INDC(NDS)-0833, 2021).", "At Ir the calculation gives a contact hyperfine field of −3.4 T, counted as positive along the crystal's net spin moment.", "By Löwdin's projections in the DFT code, Ir's d orbitals hold 8.23 electrons, and dxy + dx²−y² − (dxz + dyz)/2 − dz² is +0.31, with z along the axis of Vzz. These counts move charge from anions to cations, so they compare only between sites with like neighbours, and to about 0.03 electron. A positive imbalance makes Vzz more positive, but uneven p orbitals, which aren't counted, often outweigh it.", "The isomer shift is against Ir metal, from the density at the nucleus by a straight line that is fitted to the measured shifts of 7 sites. So few sites make the known error itself unsure, and five of them are complex ions, which we calculated in salts of our own choice.", "The remaining notes are on the crystal's structure and ground state.", "The magnetic order is undecided, since the lowest states are too close to rank with confidence. DFT often gives a metal weak moments that the real one lacks, so this one's may not be real.", "The moments vanish in a run with spin–orbit coupling, so the magnetic order that is given may exist only without it."]}, "run_times": {"this_property": ["r²SCAN single point with electric field gradients, 3 runs (12 atoms, 1,152 k-points, spin-polarised): 3.0 to 11 min each on 4 vCPUs (Intel Xeon), summing to 17 min.", "r²SCAN search for the lowest filling of the orbitals with electric field gradients (12 atoms, 1,152 k-points, spin-polarised): 7.5 min on 4 vCPUs (Intel Xeon).", "r²SCAN single point with electric field gradients on a coarser k-mesh as a check (12 atoms, 486 k-points, spin-polarised): 75 s on 4 vCPUs (Intel Xeon).", "r²SCAN single point (12 atoms, 486 k-points, spin-polarised): 25 s on 16 vCPUs (AMD EPYC).", "Together these used 1.8 vCPU-hours."]}}